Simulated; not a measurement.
{"formula": "Cu4SnP10", "space_group": "R3m", "property": "spin–orbit splittings at the band edges", "method": {"name": "r²SCAN with spin–orbit coupling", "program": "dft", "known_error": "In our tests on 11 semiconductors with no atom heavier than tellurium, r²SCAN's split-off energies were typically 5% under the measured ones (in Carrier and Wei, arXiv:cond-mat/0403409), while its gaps are usually too narrow, and its spin splittings have had only one test against measurement (Sakano et al., arXiv:1205.3005)."}, "notes": ["The bands, and so the gap, were made self-consistent with spin–orbit coupling, with no atom moved.", "Coordinates of k are in the reciprocal axes of the conventional cell."], "caution": "Some of these results are doubtful; see the notes after them.", "values": {"r²SCAN_gap_without_the_coupling_eV": 0.59, "r²SCAN_gap_with_the_coupling_eV": 0.59, "valence_top_at": "Γ", "conduction_bottom_at": "zone-boundary point k = (0, 0, 1.5)", "valence_spin_splitting_meV": 0, "valence_spin_splitting_coefficient_α_eV_Å": "under 0.05", "conduction_spin_splitting_meV": 0, "conduction_spin_splitting_coefficient_α_eV_Å": 0.11}, "structure": {"cell": {"a": 7.276, "c": 17.762}, "sites": [["Cu", "3a", 0, 0, 0], ["Cu", "9b", 0.1632, 0.8368, 0.2067], ["Sn", "3a", 0, 0, 0.4279], ["P", "3a", 0, 0, 0.873], ["P", "9b", 0.1631, 0.8369, 0.832], ["P", "9b", 0.1647, 0.8353, 0.7092], ["P", "9b", 0.1713, 0.8287, 0.3326]], "relaxed_in": "r²SCAN", "starting_structure": "a calculated one from the Materials Project"}, "ground_state": {"method": "r²SCAN", "program": "dft", "energy_above_hull_meV_per_atom": 0, "magnetic_order": "none"}, "notes_on_the_results": {"notes": ["r²SCAN's gap with the coupling, 0.59 eV, is well under HSE06's with spin–orbit coupling, 1.04, which can make the spin splittings many times too large.", "Without the coupling, neither edge is a threefold level that lies clear of the other bands, so no split-off energy is given.", "Spins at the valence edge: the band's two branches lie within 1 meV of each other. Near Γ they have no splitting that is linear in k, or one with a coefficient under 0.05 eV Å.", "Spins at the conduction edge: the band's two branches lie within 1 meV of each other. Near the zone-boundary point k = (0, 0, 1.5) they part by 2αk, with a linear coefficient α of 0.11 eV Å across [0 0 1] and next to nothing along it. The spins circle round the point at right angles to k, in Rashba's pattern. Their component along any one axis makes up at most 50% of their squared length, with each direction of k weighted by its splitting squared. By the same measure, Rashba's pattern makes up 100%.", "The remaining notes are on the crystal's structure and ground state.", "At its size, the gap in r²SCAN is typically 20 to 40% too narrow, by our tests, and can be under half the real one."]}, "run_times": {"this_property": ["r²SCAN+SOC single point with band energies (15 atoms, 4×4×4 k-mesh, with a search for the band edges over many further k-points): 39 s on 16 vCPUs (AMD EPYC)."]}}